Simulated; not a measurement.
{"formula": "Rb4CuSi2O7", "space_group": "P-1", "property": "surface energy and band edges", "of": {"face": "(1 -2 1)", "termination": "O (out of SiO), with Si (out of SiO) at 1.49 Å and RbO at 1.65 Å beneath it as cut"}, "method": {"name": "r²SCAN on a slab, with HSE06 for the band edges that are marked so", "program": "dft", "known_error": "Magnets with a gap are untested, and on ten faces of other crystals ionisation energies were on average 0.8 eV too low in r²SCAN and 0.4 eV off in HSE06, and up to 1.7 and 1.1 too low."}, "notes": ["The slab was started in the crystal's magnetic order, and no other was tried at the face.", "The moments are sizes, for each element's outermost atoms, however deep those lie. Each is within a sphere whose radius is about 0.4 of its atom's shortest bond, so a change in that bond at the face changes the value by that alone.", "The cut isn't flat, but goes round some atoms.", "The cut breaks 20.8 Rb–O (2.79 to 3.17 Å) bonds per nm², for the two new faces together.", "The slab's atoms weren't shaken in DFT, so any distortion that orders the orbitals at the face may have been missed. In our tests with a U on six faces whose ions have a choice of orbitals, shaking lowered two surface energies, by 12 and 23%.", "The slab is bare and stoichiometric. A learned potential (PET-OMat) chose its cut and starting positions, from which r²SCAN relaxed it, with its middle held. A reconstruction may have been missed.", "The remaining notes are on the crystal's structure and ground state.", "r²SCAN can choose the wrong magnetic order, or give one to a crystal that really has none."], "caution": "Some of these results are doubtful; see the notes after them.", "values": {"surface_energy_J_per_m2": 0.51, "ionisation_energy_eV": 3.75, "electron_affinity_eV": 2.06, "ionisation_energy_hse06_eV": 4.88, "electron_affinity_hse06_eV": 1.08, "gap_at_face_eV": 1.69, "tensile_surface_stress_averaged_over_directions_N_per_m": -0.3, "outer_atoms_move_out_from_slab_middle_A": {"O": -0.3}, "moment_within_spheres_of_topmost_atoms_μB": {"Cu": 0.6}, "their_moment_within_spheres_in_the_crystal_μB": {"Cu": 0.62}}, "structure": {"cell": {"a": 6.279, "b": 7.131, "c": 7.156, "alpha": 114.57, "beta": 100.43, "gamma": 107.86}, "sites": [["Rb", "2i", 0.1804, 0.4204, 0.7791], ["Rb", "2i", 0.4357, 0.9567, 0.7235], ["Cu", "1a", 0, 0, 0], ["Si", "2i", 0.2825, 0.4202, 0.275], ["O", "1h", 0.5, 0.5, 0.5], ["O", "2i", 0.0245, 0.2599, 0.267], ["O", "2i", 0.2957, 0.6415, 0.2628], ["O", "2i", 0.3133, 0.2296, 0.0638]], "relaxed_in": "r²SCAN", "starting_structure": "a calculated one from the Materials Project", "slab": {"atoms": 168, "thickness_A": 20.3, "surface_cell": {"a": 10.34, "b": 14.88, "gamma": 93.2}}}, "ground_state": {"method": "r²SCAN", "program": "dft", "energy_above_hull_meV_per_atom": 1, "magnetic_order": "antiferromagnetic"}, "notes_on_the_results": {"notes": ["Relaxing moves Rb atoms by up to 2.2 Å, so the values are of a face that has rearranged, and may no longer end as it was cut.", "The remaining notes are on the crystal's structure and ground state.", "Without a U, the gap in r²SCAN of a compound with moments on an open d shell can be several times too narrow."]}, "run_times": {"this_property": ["The learned potential PET-OMat, first guess at the structure, which DFT may not use (28 atoms): 14 s on 4 vCPUs (AMD EPYC).", "The learned potential PET-OMat, screening and relaxations of candidate slabs, 5 runs: from 9 s (at most 96 atoms) to 9.8 min (at most 96 atoms, 13 faces) on 16 vCPUs (AMD EPYC), summing to 21 min.", "r²SCAN relaxation in a fixed cell, 2 runs (spin-polarised, cell with vacuum): 6 s (56 atoms, 6 k-points, 6 steps) and 7 s (84 atoms, 4 k-points, 5 steps) on one H100 GPU.", "r²SCAN relaxation in a fixed cell, 4 runs (spin-polarised, cell with vacuum): from 94 s (84 atoms, 6 k-points, 4 steps) to 8.1 min (168 atoms, 4 k-points, 8 steps) on 16 vCPUs (AMD EPYC), summing to 15 min.", "r²SCAN single point, 3 runs (spin-polarised): from 55 s (28 atoms, 40 k-points) to 3.3 min (56 atoms, 8 k-points, cell with vacuum) on 4 vCPUs (Intel Xeon), summing to 5.2 min.", "r²SCAN single point, 9 runs (spin-polarised): from 15 s (28 atoms, 32 k-points) to 3.8 min (168 atoms, 4 k-points, cell with vacuum) on 16 vCPUs (AMD EPYC), summing to 14 min.", "r²SCAN single point with band energies, 4 runs (spin-polarised): from 14 s (28 atoms, 18 k-points, bands at 1 k-point) to 8.2 min (168 atoms, 4 k-points, bands at 14 k-points, cell with vacuum) on 16 vCPUs (AMD EPYC), summing to 17 min.", "HSE06 single point with band energies (28 atoms, 18 k-points, bands at 3 k-points, spin-polarised): 37 s on 32 vCPUs (AMD EPYC).", "HSE06 single point, 3 runs (spin-polarised, cell with vacuum): from 1.7 min (56 atoms, 2 k-points) to 8.2 min (112 atoms, 2 k-points) on 16 vCPUs (AMD EPYC), summing to 14 min.", "Together these used 22 vCPU-hours and 12 s of an H100.", "These runs were for 3 cuts of its faces together."]}}